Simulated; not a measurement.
{"formula": "LiInSnCl6", "space_group": "P-31c", "property": "band gap", "method": {"name": "HSE06, without phonons or spin–orbit coupling, but for the values that name the coupling", "program": "dft", "known_error": "In our tests on 31 oxides and halides of Zn, Cd, Ga, In, Ge, Sn or Sb, HSE06's gap was nearly always narrower than the measured one, by 0.55 eV on average."}, "notes": ["HSE06's band edges were sought on its k-mesh, at points where the ground state's bands lie at or near their edges, and where its own levels pointed to a narrower gap. So a place that symmetry doesn't fix is usually taken from those bands, and is only rough.", "The change that spin–orbit coupling makes to the gap is from HSE06 made self-consistent with it.", "Coordinates of k are in the reciprocal axes of the conventional cell."], "values": {"band_gap_eV": 3.27, "gap_type": "indirect", "valence_top_at": "near k = (0.33, 0.33, 0.35)", "conduction_bottom_at": "M", "least_direct_gap_eV": 3.41, "least_direct_gap_at": "near k = (0.35, 0.31, 0.37)", "band_gap_with_spin_orbit_eV": 3.25, "least_direct_gap_with_spin_orbit_eV": 3.34}, "structure": {"cell": {"a": 6.501, "c": 12.195}, "sites": [["Li", "2c", "1/3", "2/3", 0.25], ["In", "2d", "2/3", "1/3", 0.25], ["Sn", "2b", 0, 0, 0], ["Cl", "12i", 0.0014, 0.3601, 0.6323]], "relaxed_in": "r²SCAN+rVV10", "starting_structure": "a calculated one from the Alexandria database"}, "ground_state": {"method": "r²SCAN+rVV10", "program": "dft", "energy_above_hull_meV_per_atom": 23, "band_gap_eV": 2.69, "band_gap_with_spin_orbit_eV": 2.67, "magnetic_order": "none"}, "run_times": {"this_property": ["HSE06 single point with band energies, 2 runs (18 atoms): 32 s (12 k-points, bands at 2 k-points) and 56 s (32 k-points, bands at 3 k-points) on 16 vCPUs (Intel Xeon).", "HSE06+SOC single point with band energies (18 atoms, 12 k-points, bands at 2 k-points): 2.5 min on 32 vCPUs (Intel Xeon).", "Together these used 1.7 vCPU-hours."]}}